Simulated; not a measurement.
{"material": "amorphous SiO₂/largely crystalline HfO₂ with an oxide layer of Tc", "family": "dipole layers between amorphous silica and largely crystalline hafnia", "design": {"dopant": "Tc", "codopant": null, "share": 50}, "added_cations_1e14_per_cm2": {"Tc": 7.26}, "method": "Learned potentials made this structure. NEP89 quenched the two films, and PET-MAD relaxed them, and then, with every mass set to 25 u, melted the middle of the stack at 5000 K, held it at 3200 K for 4.5 ps, cooled it to 1400 K in 9 ps and then to 100 K, and relaxed it. r²SCAN at 500 eV (PAW, Γ point, dipole correction) then relaxed it for up to 12 steps, towards 0.12 eV/Å. Atoms tagged 0 stayed where the potentials put them, and those tagged 2 moved as one body. The undoped stacks' and crystalline oxides' values were calculated beforehand in the DFT code, with the same PAW files. A threshold shift is the vacuum step of a blank, which is the same stack with a layer of HfO₂, less this stack's. In trials with Tc alone, no chain of bonds joined the silica to the hafnia in 8 of 11 cells. The shift of such a cell is that of two separate faces with the oxide between them, and not of a bonded gate stack.", "check_against_measurements": "This method missed its check: for six elements, differences between mean shifts were 0.32 V off, where 0.25 was allowed and predicting no change gives 0.44. That supports a large change's direction, and not its size. The other quantities are unchecked. No measured shift was compared for Tc.", "limits": "There is no silicon channel, gate metal or fixed charge, and the layer was put at the interface by hand. The potentials have no explicit long-range electrostatics. PET-MAD's energies favour large dipoles more than r²SCAN's do, so it probably exaggerates differences between layers. The slab's free faces can set its gap. The melt's height is fixed by an assumed volume for each oxide, which the added thickness mostly repeats.", "note": "This is one small glass. Its step scatters from glass to glass by 0.6 to 1.2 V, depending on the layer, so only the mean of many is a prediction. A state's shares are as the DFT code divides it among the atoms, and another division would give other shares.", "zero_of_the_shifts": "The blank only adds HfO₂ to HfO₂, which should shift nothing, yet its vacuum step lies 0.26 ± 0.05 V from that of the stack with no layer, for an unknown cause. So the zero of these shifts is unsure by about that much, and those from the blank were mostly more negative than the measured ones.", "r2SCAN": {"vacuum_step_hafnia_less_silica_eV": 0.868, "slab_gap_eV": 0.282, "highest_filled_state_shares": {"O": 0.95, "Si": 0.0, "Hf": 0.05, "Tc": 0.0}, "lowest_empty_state_shares": {"O": 0.44, "Si": 0.01, "Hf": 0.02, "Tc": 0.53}, "threshold_shift_V": -2.206, "largest_force_left_eV_per_angstrom": 0.176, "dopants": {"Tc": {"effective_coordination_number": 4.16, "oxygen_bond_angstrom": 1.745, "share_of_its_oxygens_on_Si": 0.11, "share_of_its_oxygens_on_Hf": 0.54}}, "Si_O_Si_bridges": 46, "oxygens_on_one_Si": 4, "O_O_bonds": 0}, "structure_from_the_learned_potentials": {"cell_angstrom": [10.5, 10.5, 33.0], "elements": "O Si O O O O Si O O O Si O O O Si O O Si O Si O Si O O O Si O Si Si O Si Si O O O O Si O O O O O Si O O O O O Si Si Si Si O O O O O O O O Si O O Si Si Si O O Si O Si O Hf O O O Hf Hf Hf O O O Hf Hf O O O Hf Hf O O Hf O O O O Hf O O Hf Hf Hf O O O O O O Hf O Hf O O O O O Hf O Hf Hf O Hf O Hf O O O O O O Hf O Hf O O O O O Hf Hf O O O O Tc O O O O O O Tc O O O O O O O Tc O O O O Tc O Tc Tc O Tc Tc O O O O O O O O O", "tags": "101011110110010110111010100010111101110000100001001010100100000101101100222222211122122112121111122112221122211121212121212121212211221212111211111111111111111111111111111111111111", "positions_angstrom": [[9.131, 9.291, 19.231], [9.276, 6.598, 9.086], [2.628, 10.217, 11.475], [2.996, 5.014, 5.369], [6.963, 1.763, 11.366], [8.456, 7.991, 12.375], [10.286, 5.024, 13.545], [10.487, 9.733, 11.981], [1.563, 6.036, 7.1], [8.597, 6.186, 10.485], [1.171, 0.351, 11.877], [9.256, 2.443, 7.653], [2.486, 1.594, 9.093], [8.18, 10.396, 13.266], [8.118, 1.306, 7.542], [8.247, 10.021, 10.677], [2.416, 3.414, 13.581], [5.619, 5.34, 8.64], [4.303, 1.572, 11.315], [3.996, 0.08, 10.589], [7.717, 1.094, 15.474], [3.418, 9.474, 7.623], [8.706, 3.112, 16.829], [8.483, 7.932, 8.567], [6.243, 9.46, 14.811], [4.455, 5.193, 6.072], [5.246, 6.572, 5.709], [1.819, 4.564, 6.436], [6.99, 0.324, 14.26], [4.248, 5.209, 7.73], [1.135, 2.501, 14.063], [1.502, 2.631, 9.952], [1.091, 5.45, 12.656], [3.751, 5.428, 12.296], [0.328, 7.123, 9.032], [6.474, 6.162, 12.173], [8.879, 9.53, 12.083], [2.24, 3.694, 10.944], [0.644, 3.569, 8.94], [4.739, 2.2, 7.786], [10.146, 8.079, 6.658], [4.772, 8.794, 7.047], [8.063, 6.477, 11.98], [6.522, 4.073, 8.121], [7.016, 1.912, 6.508], [3.622, 9.763, 9.226], [6.17, 6.789, 8.168], [5.629, 10.148, 10.555], [5.922, 2.996, 7.03], [5.887, 7.631, 6.794], [7.017, 0.512, 10.34], [8.675, 8.676, 7.142], [1.229, 1.073, 13.326], [8.685, 10.321, 7.191], [0.694, 1.532, 10.836], [0.257, 4.085, 6.333], [2.465, 3.141, 6.957], [10.322, 3.415, 13.696], [2.119, 8.528, 7.476], [7.323, 1.287, 8.957], [10.026, 3.853, 7.786], [3.101, 0.407, 6.89], [5.366, 3.873, 5.77], [5.28, 5.115, 11.791], [0.922, 7.451, 7.539], [5.609, 2.063, 12.185], [5.569, 3.654, 12.423], [9.201, 5.213, 8.187], [2.405, 4.503, 12.351], [5.271, 5.157, 10.18], [3.167, 1.871, 7.638], [7.318, 8.254, 6.304], [9.694, 2.399, 26.102], [8.339, 9.403, 27.562], [3.089, 5.899, 27.572], [8.339, 5.898, 27.564], [9.707, 5.898, 26.095], [7.038, 4.146, 27.201], [9.707, 9.4, 26.093], [4.178, 0.398, 18.934], [0.685, 2.221, 20.247], [0.416, 9.921, 21.136], [1.792, 7.649, 27.202], [7.044, 7.65, 27.193], [6.936, 5.935, 23.908], [8.281, 0.663, 25.612], [5.889, 2.401, 27.63], [8.328, 0.662, 23.423], [5.752, 9.289, 21.999], [3.031, 4.141, 25.621], [8.72, 4.782, 21.555], [1.784, 0.651, 27.209], [9.475, 2.53, 23.88], [6.82, 0.764, 21.469], [4.892, 5.623, 20.392], [9.388, 5.879, 23.979], [6.003, 0.777, 19.45], [0.637, 2.399, 27.631], [5.56, 4.147, 25.817], [3.056, 0.552, 23.426], [5.562, 6.034, 22.417], [4.455, 5.899, 26.099], [0.311, 4.147, 25.819], [5.899, 5.904, 27.622], [3.108, 6.47, 18.4], [5.946, 6.617, 14.824], [3.043, 7.651, 25.618], [5.559, 0.653, 25.817], [4.442, 2.4, 26.108], [4.363, 7.754, 21.977], [7.491, 8.562, 18.577], [1.984, 9.279, 22.806], [5.9, 9.398, 27.623], [4.23, 9.394, 24.031], [5.57, 7.651, 25.805], [4.254, 2.166, 23.856], [7.038, 0.652, 27.2], [7.049, 2.245, 23.662], [4.454, 9.401, 26.101], [2.975, 1.777, 19.693], [3.08, 2.402, 27.59], [8.3, 7.601, 23.528], [8.282, 4.14, 25.613], [5.532, 2.216, 22.304], [0.648, 5.903, 27.626], [8.234, 1.556, 19.048], [3.088, 9.402, 27.573], [7.031, 9.543, 23.492], [0.311, 0.654, 25.818], [3.03, 0.663, 25.622], [3.117, 7.688, 23.558], [4.921, 2.388, 20.298], [1.786, 4.146, 27.208], [8.331, 2.401, 27.581], [1.106, 1.312, 23.542], [0.321, 7.65, 25.809], [6.229, 4.127, 22.246], [8.294, 7.651, 25.608], [10.02, 0.518, 19.638], [8.019, 4.21, 23.554], [9.468, 9.412, 23.959], [0.647, 9.396, 27.624], [7.799, 6.634, 19.414], [4.212, 5.991, 23.904], [3.952, 5.151, 18.998], [6.918, 7.491, 21.983], [1.357, 7.629, 20.24], [2.806, 3.892, 19.443], [10.344, 5.75, 15.039], [10.013, 0.855, 17.423], [6.218, 9.252, 19.962], [0.553, 2.246, 22.151], [9.444, 1.346, 21.676], [6.266, 2.258, 17.542], [8.874, 5.468, 12.944], [9.847, 4.768, 18.982], [0.661, 3.88, 22.383], [5.817, 1.233, 13.588], [7.275, 3.95, 19.351], [7.859, 1.728, 17.243], [3.759, 8.11, 15.38], [9.589, 7.68, 21.801], [0.967, 2.19, 15.625], [1.391, 6.958, 22.811], [0.74, 8.241, 21.664], [10.244, 8.597, 14.886], [1.323, 0.973, 17.032], [5.415, 8.017, 15.568], [5.802, 7.89, 17.247], [8.434, 5.051, 19.846], [10.094, 7.326, 15.963], [7.069, 10.339, 17.714], [4.407, 0.321, 21.921], [2.563, 2.1, 17.568], [8.572, 7.532, 16.782], [0.8, 7.477, 17.097], [1.94, 10.204, 16.161], [2.415, 1.741, 21.704], [1.442, 0.32, 18.82], [4.978, 4.638, 17.771]]}, "structure_after_r2SCAN": {"cell_angstrom": [10.5, 10.5, 33.0], "elements": "O Si O O O O Si O O O Si O O O Si O O Si O Si O Si O O O Si O Si Si O Si Si O O O O Si O O O O O Si O O O O O Si Si Si Si O O O O O O O O Si O O Si Si Si O O Si O Si O Hf O O O Hf Hf Hf O O O Hf Hf O O O Hf Hf O O Hf O O O O Hf O O Hf Hf Hf O O O O O O Hf O Hf O O O O O Hf O Hf Hf O Hf O Hf O O O O O O Hf O Hf O O O O O Hf Hf O O O O Tc O O O O O O Tc O O O O O O O Tc O O O O Tc O Tc Tc O Tc Tc O O O O O O O O O", "tags": "101011110110010110111010100010111101110000100001001010100100000101101100222222211122122112121111122112221122211121212121212121212211221212111211111111111111111111111111111111111111", "positions_angstrom": [[9.907, 9.653, 19.262], [9.276, 6.598, 9.086], [2.661, 10.252, 11.478], [2.996, 5.014, 5.369], [7.003, 1.762, 11.367], [8.588, 8.012, 12.408], [10.481, 5.08, 13.536], [10.534, 9.835, 11.999], [1.563, 6.036, 7.1], [8.653, 6.208, 10.507], [1.238, 0.429, 11.935], [9.256, 2.443, 7.653], [2.486, 1.594, 9.093], [8.244, 10.416, 13.308], [8.118, 1.306, 7.542], [8.272, 10.025, 10.707], [2.639, 3.445, 13.384], [5.619, 5.34, 8.64], [4.364, 1.568, 11.342], [4.028, 0.089, 10.594], [7.911, 1.294, 15.481], [3.418, 9.474, 7.623], [9.227, 3.13, 16.68], [8.483, 7.932, 8.567], [6.392, 9.643, 15.016], [4.455, 5.193, 6.072], [5.246, 6.572, 5.709], [1.819, 4.564, 6.436], [7.145, 0.474, 14.355], [4.248, 5.209, 7.73], [1.421, 2.589, 14.067], [1.56, 2.684, 9.948], [1.217, 5.479, 12.546], [3.87, 5.527, 12.237], [0.328, 7.123, 9.032], [6.6, 6.161, 12.215], [8.936, 9.573, 12.117], [2.39, 3.803, 10.79], [0.644, 3.569, 8.94], [4.739, 2.2, 7.786], [10.146, 8.079, 6.658], [4.772, 8.794, 7.047], [8.188, 6.491, 12.03], [6.522, 4.073, 8.121], [7.016, 1.912, 6.508], [3.622, 9.763, 9.226], [6.17, 6.789, 8.168], [5.651, 10.148, 10.53], [5.922, 2.996, 7.03], [5.887, 7.631, 6.794], [7.044, 0.51, 10.351], [8.675, 8.676, 7.142], [1.346, 1.125, 13.39], [8.685, 10.321, 7.191], [0.786, 1.651, 10.926], [0.257, 4.085, 6.333], [2.465, 3.141, 6.957], [10.573, 3.493, 13.805], [2.119, 8.528, 7.476], [7.323, 1.287, 8.957], [10.026, 3.853, 7.786], [3.101, 0.407, 6.89], [5.366, 3.873, 5.77], [5.396, 5.149, 11.799], [0.922, 7.451, 7.539], [5.67, 2.076, 12.217], [5.629, 3.674, 12.41], [9.201, 5.213, 8.187], [2.548, 4.576, 12.222], [5.374, 5.186, 10.189], [3.167, 1.871, 7.638], [7.318, 8.254, 6.304], [10.721, 2.519, 25.954], [9.366, 9.522, 27.414], [4.116, 6.018, 27.424], [9.366, 6.018, 27.416], [10.734, 6.017, 25.947], [8.065, 4.266, 27.053], [10.734, 9.52, 25.946], [4.876, 0.654, 18.885], [1.554, 2.568, 20.268], [1.304, 10.215, 21.111], [2.819, 7.768, 27.054], [8.071, 7.769, 27.046], [7.94, 6.078, 23.767], [9.308, 0.782, 25.464], [6.916, 2.521, 27.482], [9.25, 0.75, 23.311], [6.66, 9.388, 22.099], [4.058, 4.261, 25.473], [9.782, 4.901, 21.335], [2.811, 0.77, 27.061], [10.551, 2.714, 23.693], [7.806, 0.823, 21.579], [6.066, 5.83, 20.172], [10.403, 6.006, 23.799], [6.634, 0.829, 19.582], [1.664, 2.519, 27.484], [6.587, 4.266, 25.669], [4.031, 0.694, 23.261], [6.562, 6.165, 22.301], [5.482, 6.019, 25.952], [1.338, 4.266, 25.671], [6.926, 6.024, 27.474], [4.06, 6.889, 18.557], [6.9, 6.844, 14.904], [4.07, 7.771, 25.47], [6.586, 0.773, 25.67], [5.47, 2.52, 25.961], [5.311, 7.825, 21.853], [8.344, 8.769, 18.666], [2.994, 9.437, 22.642], [6.927, 9.517, 27.476], [5.25, 9.511, 23.825], [6.597, 7.77, 25.658], [5.26, 2.276, 23.726], [8.065, 0.772, 27.053], [8.095, 2.438, 23.626], [5.481, 9.52, 25.954], [3.8, 2.132, 19.674], [4.107, 2.522, 27.442], [9.314, 7.754, 23.39], [9.308, 4.26, 25.465], [6.584, 2.391, 22.275], [1.674, 6.022, 27.478], [8.897, 1.768, 19.003], [4.115, 9.522, 27.426], [8.022, 9.603, 23.529], [1.338, 0.773, 25.67], [4.057, 0.782, 25.475], [4.045, 7.772, 23.406], [5.816, 2.588, 20.303], [2.813, 4.266, 27.06], [9.358, 2.521, 27.433], [2.096, 1.434, 23.483], [1.348, 7.769, 25.661], [7.284, 4.275, 22.099], [9.321, 7.771, 25.46], [10.839, 0.855, 19.696], [9.043, 4.395, 23.428], [10.499, 9.552, 23.777], [1.674, 9.516, 27.477], [9.018, 6.875, 19.256], [5.194, 6.108, 23.757], [4.932, 5.504, 18.895], [7.886, 7.661, 21.877], [2.242, 8.016, 20.033], [3.817, 4.244, 19.416], [10.649, 5.92, 14.96], [10.839, 1.121, 17.46], [7.012, 9.346, 19.983], [1.478, 2.478, 22.19], [10.303, 1.604, 21.606], [6.741, 2.502, 17.666], [9.044, 5.48, 12.955], [10.79, 4.768, 18.712], [1.807, 4.077, 22.455], [5.928, 1.294, 13.63], [8.159, 4.283, 19.186], [8.271, 1.898, 17.297], [4.442, 7.694, 15.694], [10.53, 7.886, 21.625], [1.633, 2.426, 15.629], [2.339, 7.128, 22.562], [1.669, 8.495, 21.518], [11.155, 8.703, 14.711], [2.088, 1.266, 17.069], [6.076, 8.024, 15.757], [6.625, 7.983, 17.386], [9.466, 5.212, 19.647], [10.79, 7.525, 15.835], [7.732, 10.516, 17.748], [5.392, 0.471, 21.686], [3.307, 2.434, 17.543], [9.344, 7.997, 16.656], [1.532, 7.444, 16.934], [2.692, 10.481, 16.182], [3.351, 1.952, 21.638], [2.262, 0.642, 18.842], [5.748, 5.093, 17.479]]}, "run_times": ["melt and quench of 2 cells with the learned potential PET-MAD, 64 runs (180 atoms): 2,883 to 8,793 s each on 4 vCPUs (AMD EPYC, Intel Xeon).", "r²SCAN relaxation, 114 runs (180 atoms): 167 to 1,161 s each on 16 vCPUs (AMD EPYC, Intel Xeon).", "HSE06 single point, 4 runs (180 atoms): 916 to 1,909 s each on 16 vCPUs (AMD EPYC, Intel Xeon).", "r²SCAN relaxation (180 atoms): 895 s on 16 vCPUs (AMD EPYC)."]}